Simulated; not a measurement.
{"material": "amorphous SiO₂/largely crystalline HfO₂ with an oxide layer of 75% Ta and 25% Nb", "family": "dipole layers between amorphous silica and largely crystalline hafnia", "design": {"dopant": "Ta", "codopant": "Nb", "share": 25}, "added_cations_1e14_per_cm2": {"Nb": 1.81, "Ta": 5.44}, "method": "Learned potentials made this structure. NEP89 quenched the two films, and PET-MAD relaxed them, and then, with every mass set to 25 u, melted the middle of the stack at 5000 K, held it at 3200 K for 4.5 ps, cooled it to 1400 K in 9 ps and then to 100 K, and relaxed it. r²SCAN at 500 eV (PAW, Γ point, dipole correction) then relaxed it for up to 12 steps, towards 0.12 eV/Å. Atoms tagged 0 stayed where the potentials put them, and those tagged 2 moved as one body. The undoped stacks' and crystalline oxides' values were calculated beforehand in the DFT code, with the same PAW files. A threshold shift is the vacuum step of a blank, which is the same stack with a layer of HfO₂, less this stack's.", "check_against_measurements": "This method missed its check: for six elements, differences between mean shifts were 0.32 V off, where 0.25 was allowed and predicting no change gives 0.44. That supports a large change's direction, and not its size. The other quantities are unchecked. No measured shift was compared for Nb.", "limits": "There is no silicon channel, gate metal or fixed charge, and the layer was put at the interface by hand. The potentials have no explicit long-range electrostatics. PET-MAD's energies favour large dipoles more than r²SCAN's do, so it probably exaggerates differences between layers. The slab's free faces can set its gap. The melt's height is fixed by an assumed volume for each oxide, which the added thickness mostly repeats.", "note": "This is one small glass. Its step scatters from glass to glass by 0.6 to 1.2 V, depending on the layer, so only the mean of many is a prediction. A state's shares are as the DFT code divides it among the atoms, and another division would give other shares.", "zero_of_the_shifts": "The blank only adds HfO₂ to HfO₂, which should shift nothing, yet its vacuum step lies 0.26 ± 0.05 V from that of the stack with no layer, for an unknown cause. So the zero of these shifts is unsure by about that much, and those from the blank were mostly more negative than the measured ones. This layer's mean shift is negative from the blank and positive from the stack with no layer, so the calculation doesn't show which way it moves a threshold.", "threshold_shift_of_all_cells_V": {"mean": -0.196, "standard_error": 0.076, "cells": 127, "mean_from_the_stack_with_no_layer": 0.067}, "r2SCAN": {"vacuum_step_hafnia_less_silica_eV": 0.636, "slab_gap_eV": 3.185, "highest_filled_state_shares": {"Si": 0.0, "O": 0.94, "Hf": 0.04, "Ta": 0.01, "Nb": 0.0}, "lowest_empty_state_shares": {"Si": 0.33, "O": 0.66, "Hf": 0.0, "Ta": 0.0, "Nb": 0.0}, "threshold_shift_V": -1.884, "largest_force_left_eV_per_angstrom": 0.11, "dopants": {"Nb": {"effective_coordination_number": 4.79, "oxygen_bond_angstrom": 1.932, "share_of_its_oxygens_on_Si": 0.22, "share_of_its_oxygens_on_Hf": 0.56}, "Ta": {"effective_coordination_number": 5.6, "oxygen_bond_angstrom": 1.985, "share_of_its_oxygens_on_Si": 0.17, "share_of_its_oxygens_on_Hf": 0.8}}, "Si_O_Si_bridges": 43, "oxygens_on_one_Si": 9, "O_O_bonds": 0}, "structure_from_the_learned_potentials": {"cell_angstrom": [10.5, 10.5, 30.0], "elements": "Si O O O O O O Si O Si O O Si O Si Si O O O O O O O Si O Si Si Si O Si O O Si O Si O O O Si Si O O O O O O Si Si O O O O O O Si Si O O O O O Si Si O O O O Si O Si O Si Hf O O Hf O O Hf Hf Hf O O Hf O O Hf O O O O O O Hf Hf O O Hf O O O O O O O O Hf O O Hf O O Hf Hf O O Hf O O O O O O Hf O Hf O O O Hf O O O Hf Hf Hf Hf O O O O O Hf Hf O O Ta O O O Ta O O O O O O Ta O O O Ta O Nb O Nb O Ta O O O Ta", "tags": "1110101010101110100110010101011000111110100101100001110011010011010000012111122211122211212122121112111211122212212212112221211112122121212122221111111111111111111111111111", "positions_angstrom": [[8.711, 1.042, 12.951], [3.303, 9.9, 10.617], [7.574, 4.931, 14.226], [4.388, 4.452, 6.24], [5.72, 6.577, 15.086], [7.135, 4.186, 6.173], [2.108, 1.223, 11.892], [8.097, 5.47, 6.549], [7.578, 0.307, 12.003], [2.338, 1.19, 5.985], [6.472, 1.387, 9.946], [5.652, 2.505, 7.618], [5.439, 7.949, 9.805], [6.806, 6.895, 10.045], [1.379, 4.892, 12.827], [0.326, 8.301, 8.61], [8.978, 7.299, 11.938], [5.387, 7.601, 8.218], [7.51, 8.94, 7.151], [2.114, 3.187, 16.073], [4.007, 7.525, 10.448], [2.685, 3.723, 7.953], [7.8, 0.941, 7.742], [0.889, 2.182, 11.381], [9.202, 10.196, 5.596], [6.242, 0.309, 11.141], [0.176, 9.542, 5.927], [7.093, 6.502, 14.246], [9.549, 5.746, 5.848], [3.446, 0.926, 11.056], [0.514, 5.911, 11.868], [5.148, 8.707, 5.956], [6.307, 1.23, 8.389], [0.181, 9.492, 7.542], [2.63, 8.478, 10.501], [1.745, 5.849, 15.84], [9.968, 7.951, 9.912], [6.599, 6.636, 12.642], [7.3, 5.368, 9.238], [5.132, 10.328, 6.212], [7.951, 2.279, 13.686], [1.743, 5.409, 6.012], [5.978, 4.854, 8.454], [1.415, 3.627, 11.84], [0.517, 6.892, 7.819], [3.496, 1.884, 9.717], [1.066, 4.324, 15.663], [0.481, 6.482, 6.245], [0.49, 7.967, 5.46], [2.345, 2.781, 5.527], [3.814, 0.568, 5.667], [6.026, 9.314, 10.444], [1.877, 8.475, 9.096], [9.975, 1.612, 12.007], [2.765, 4.144, 6.382], [6.256, 7.944, 6.887], [7.92, 5.009, 10.712], [2.625, 0.676, 14.873], [8.501, 5.274, 8.124], [4.886, 0.886, 11.843], [6.557, 0.323, 5.55], [7.849, 10.387, 6.48], [7.684, 6.463, 11.506], [1.436, 8.199, 11.602], [1.267, 0.123, 5.355], [0.96, 2.291, 9.72], [5.297, 0.058, 7.838], [2.272, 2.344, 8.698], [1.971, 1.234, 7.568], [5.749, 4.013, 7.064], [7.004, 6.656, 6.269], [0.03, 7.355, 11.372], [9.896, 2.209, 24.21], [1.718, 9.39, 19.494], [6.89, 3.973, 21.09], [0.302, 5.65, 20.543], [7.041, 0.512, 20.917], [3.498, 3.958, 24.636], [2.056, 7.456, 23.115], [4.647, 5.706, 24.202], [2.943, 3.906, 19.174], [1.757, 7.316, 20.97], [0.059, 7.361, 19.067], [9.895, 5.708, 24.218], [5.896, 5.707, 22.618], [5.938, 0.456, 24.584], [0.297, 2.303, 20.554], [1.703, 2.254, 19.076], [8.747, 7.459, 24.645], [4.268, 5.73, 18.86], [8.75, 0.465, 24.644], [1.913, 0.782, 21.02], [8.748, 3.957, 24.64], [4.645, 9.204, 24.208], [0.016, 8.916, 20.577], [0.646, 9.201, 22.633], [8.763, 9.062, 19.458], [3.657, 1.849, 16.254], [9.492, 7.185, 21.116], [0.69, 3.96, 24.583], [6.915, 7.402, 20.785], [10.355, 4.648, 16.698], [1.857, 4.04, 20.925], [3.174, 9.205, 22.821], [6.488, 9.987, 18.672], [6.948, 9.4, 15.854], [3.572, 6.416, 15.012], [8.426, 2.209, 22.821], [0.69, 0.458, 24.583], [7.312, 7.458, 23.111], [9.266, 5.342, 18.767], [3.498, 7.456, 24.635], [9.897, 9.208, 24.22], [5.571, 5.647, 20.574], [8.425, 9.21, 22.834], [3.17, 5.707, 22.819], [8.363, 0.511, 19.011], [0.653, 2.207, 22.627], [9.54, 7.559, 16.722], [8.201, 7.603, 14.566], [0.644, 5.711, 22.631], [3.177, 2.205, 22.826], [5.939, 3.963, 24.583], [5.845, 2.303, 20.522], [3.499, 0.454, 24.639], [5.546, 9.342, 20.452], [2.319, 0.349, 17.391], [0.43, 9.328, 15.362], [4.093, 9.326, 18.876], [7.313, 0.459, 23.116], [4.453, 7.55, 20.601], [8.424, 5.709, 22.83], [5.938, 7.453, 24.579], [8.275, 7.129, 19.266], [7.31, 3.96, 23.111], [2.853, 7.62, 19.23], [4.645, 2.206, 24.215], [9.813, 3.971, 20.918], [5.899, 2.213, 22.632], [8.375, 2.698, 16.446], [0.689, 7.459, 24.593], [5.899, 9.202, 22.626], [2.06, 3.956, 23.11], [2.062, 0.455, 23.112], [4.606, 0.006, 16.399], [3.083, 8.313, 14.774], [5.635, 9.169, 17.131], [1.684, 5.545, 18.795], [3.998, 2.25, 18.278], [4.443, 3.821, 20.517], [2.807, 0.54, 19.321], [4.457, 0.654, 20.493], [6.81, 7.491, 17.802], [7.005, 2.406, 18.842], [4.478, 7.572, 16.974], [4.243, 5.003, 16.375], [9.462, 2.396, 18.797], [7.169, 3.277, 15.123], [0.553, 4.323, 14.118], [9.047, 10.438, 14.074], [6.968, 4.617, 16.7], [8.269, 3.733, 18.118], [8.956, 10.34, 17.127], [8.911, 9.223, 15.615], [9.854, 0.466, 20.466], [2.169, 9.644, 15.786], [6.769, 5.294, 18.959], [5.59, 5.911, 17.336], [2.777, 5.532, 13.353], [5.449, 2.602, 15.377], [1.879, 7.88, 17.307], [0.458, 6.549, 17.337]]}, "structure_after_r2SCAN": {"cell_angstrom": [10.5, 10.5, 30.0], "elements": "Si O O O O O O Si O Si O O Si O Si Si O O O O O O O Si O Si Si Si O Si O O Si O Si O O O Si Si O O O O O O Si Si O O O O O O Si Si O O O O O Si Si O O O O Si O Si O Si Hf O O Hf O O Hf Hf Hf O O Hf O O Hf O O O O O O Hf Hf O O Hf O O O O O O O O Hf O O Hf O O Hf Hf O O Hf O O O O O O Hf O Hf O O O Hf O O O Hf Hf Hf Hf O O O O O Hf Hf O O Ta O O O Ta O O O O O O Ta O O O Ta O Nb O Nb O Ta O O O Ta", "tags": "1110101010101110100110010101011000111110100101100001110011010011010000012111122211122211212122121112111211122212212212112221211112122121212122221111111111111111111111111111", "positions_angstrom": [[8.628, 1.29, 12.866], [3.334, 9.854, 10.542], [7.483, 5.231, 13.947], [4.388, 4.452, 6.24], [5.56, 6.789, 14.866], [7.135, 4.186, 6.173], [2.004, 1.104, 11.762], [8.097, 5.47, 6.549], [7.566, 0.401, 11.963], [2.338, 1.19, 5.985], [6.421, 1.394, 9.938], [5.652, 2.505, 7.618], [5.474, 7.946, 9.813], [6.889, 6.918, 9.971], [1.399, 4.983, 12.646], [0.326, 8.301, 8.61], [9.081, 7.122, 11.94], [5.387, 7.601, 8.218], [7.51, 8.94, 7.151], [1.906, 3.562, 15.819], [4.039, 7.491, 10.44], [2.685, 3.723, 7.953], [7.8, 0.941, 7.742], [0.892, 2.226, 11.363], [9.202, 10.196, 5.596], [6.212, 0.322, 11.144], [0.176, 9.542, 5.927], [6.968, 6.795, 14.084], [9.549, 5.746, 5.848], [3.407, 0.873, 11.019], [0.663, 5.807, 11.408], [5.148, 8.707, 5.956], [6.307, 1.23, 8.389], [0.181, 9.492, 7.542], [2.651, 8.431, 10.496], [1.502, 6.217, 15.595], [9.931, 7.998, 9.89], [6.539, 6.952, 12.453], [7.298, 5.368, 9.238], [5.132, 10.328, 6.212], [7.799, 2.553, 13.458], [1.743, 5.409, 6.012], [5.978, 4.854, 8.454], [1.602, 3.548, 11.944], [0.517, 6.892, 7.819], [3.483, 1.851, 9.694], [0.836, 4.687, 15.431], [0.481, 6.482, 6.245], [0.49, 7.967, 5.46], [2.345, 2.781, 5.527], [3.814, 0.568, 5.667], [6.049, 9.323, 10.433], [1.879, 8.431, 9.092], [9.918, 1.804, 11.93], [2.765, 4.144, 6.382], [6.256, 7.944, 6.887], [7.838, 4.973, 10.729], [2.365, 1.015, 14.643], [8.501, 5.274, 8.124], [4.833, 0.865, 11.827], [6.557, 0.323, 5.55], [7.849, 10.387, 6.48], [7.697, 6.448, 11.502], [1.43, 8.18, 11.581], [1.267, 0.123, 5.355], [0.963, 2.406, 9.702], [5.297, 0.058, 7.838], [2.272, 2.344, 8.698], [1.971, 1.234, 7.568], [5.749, 4.013, 7.064], [7.004, 6.656, 6.269], [0.068, 7.291, 11.263], [9.741, 2.636, 23.983], [1.592, 9.804, 19.281], [6.737, 4.404, 20.859], [0.144, 6.05, 20.336], [6.906, 0.933, 20.682], [3.343, 4.384, 24.41], [1.9, 7.883, 22.888], [4.491, 6.132, 23.976], [2.806, 4.304, 18.906], [1.611, 7.724, 20.76], [-0.005, 7.768, 18.871], [9.739, 6.135, 23.991], [5.741, 6.134, 22.391], [5.783, 0.882, 24.357], [0.162, 2.727, 20.329], [1.561, 2.651, 18.826], [8.591, 7.886, 24.418], [4.12, 6.22, 18.676], [8.594, 0.892, 24.418], [1.786, 1.211, 20.785], [8.592, 4.383, 24.413], [4.49, 9.63, 23.981], [-0.116, 9.342, 20.364], [0.49, 9.628, 22.406], [8.658, 9.49, 19.231], [3.447, 2.203, 16.003], [9.33, 7.596, 20.851], [0.534, 4.386, 24.356], [6.759, 7.837, 20.496], [10.117, 5.012, 16.455], [1.72, 4.445, 20.671], [3.018, 9.632, 22.594], [6.35, 10.4, 18.428], [6.801, 9.722, 15.668], [3.382, 6.766, 14.876], [8.27, 2.636, 22.594], [0.534, 0.885, 24.356], [7.156, 7.885, 22.884], [9.142, 5.752, 18.546], [3.343, 7.883, 24.408], [9.742, 9.634, 23.993], [5.454, 6.074, 20.343], [8.269, 9.637, 22.607], [3.015, 6.133, 22.592], [8.212, 0.942, 18.83], [0.497, 2.634, 22.4], [9.232, 7.906, 16.74], [8.058, 7.89, 14.44], [0.489, 6.138, 22.404], [3.022, 2.632, 22.599], [5.784, 4.39, 24.356], [5.714, 2.724, 20.312], [3.343, 0.881, 24.412], [5.423, 9.718, 20.217], [2.188, 0.701, 17.151], [0.282, 9.487, 15.234], [3.971, 9.684, 18.605], [7.157, 0.886, 22.89], [4.281, 7.998, 20.433], [8.268, 6.136, 22.603], [5.783, 7.88, 24.352], [8.178, 7.583, 18.975], [7.154, 4.386, 22.884], [2.703, 8.029, 19.041], [4.49, 2.633, 23.988], [9.658, 4.378, 20.698], [5.744, 2.64, 22.406], [8.18, 3.02, 16.218], [0.533, 7.885, 24.366], [5.744, 9.629, 22.399], [1.905, 4.383, 22.883], [1.906, 0.882, 22.885], [4.427, 0.361, 16.088], [2.913, 8.652, 14.51], [5.438, 9.563, 16.921], [1.496, 5.89, 18.526], [3.826, 2.636, 17.99], [4.316, 4.222, 20.213], [2.67, 0.96, 19.088], [4.328, 1.061, 20.197], [6.554, 7.883, 17.647], [6.87, 2.826, 18.622], [4.339, 7.935, 16.635], [4.001, 5.36, 16.282], [9.33, 2.809, 18.554], [7.006, 3.59, 14.886], [0.362, 4.676, 13.866], [9.001, 10.781, 14.039], [6.822, 4.984, 16.432], [8.131, 4.138, 17.872], [8.802, 10.72, 16.95], [8.755, 9.541, 15.529], [9.716, 0.896, 20.258], [2.008, 9.962, 15.566], [6.621, 5.642, 18.696], [5.449, 6.277, 17.112], [2.714, 5.732, 13.218], [5.265, 2.969, 15.119], [1.757, 8.206, 17.09], [0.297, 6.912, 17.156]]}, "run_times": ["melt and quench of 2 cells with the learned potential PET-MAD, 64 runs (172 atoms): 3,466 to 6,627 s each on 4 vCPUs (AMD EPYC, Intel Xeon).", "r²SCAN relaxation, 128 runs (172 atoms): 137 to 808 s each on 16 vCPUs (AMD EPYC, Intel Xeon).", "HSE06 single point, 4 runs (172 atoms): 474 to 618 s each on 16 vCPUs (AMD EPYC)."]}